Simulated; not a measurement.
{"formula": "LiCaSb", "space_group": "Pnma", "property": "surface energy and band edges", "of": {"face": "(0 0 1)", "termination": "Li, with Sb at 1.43 Å beneath it as cut"}, "method": {"name": "r²SCAN on a slab, with HSE06 for the band edges that are marked so", "program": "dft", "known_error": "In our tests on ten faces, ionisation energies were on average 0.4 eV off in HSE06 and 0.8 in r²SCAN, and up to 1.1 and 1.7 too low (MgO), and seven faces' affinities 0.3 and 0.4 eV off on average, and up to 0.9 and 1.2; the surface energy is untested."}, "notes": ["The cut isn't flat, but goes round some atoms.", "The slab is bare and stoichiometric. A learned potential (PET-OMat) chose its cut and starting positions, from which r²SCAN relaxed it, with its middle held. A reconstruction may have been missed.", "The remaining notes are on the crystal's structure and ground state.", "With spin–orbit coupling a gap in r²SCAN is usually too narrow, so it needn't be nearer the real one than the gap without."], "caution": "The crystal's structure or ground state is in some doubt; see the notes after the results.", "values": {"surface_energy_J_per_m2": 0.72, "ionisation_energy_eV": 2.74, "electron_affinity_eV": 1.73, "ionisation_energy_hse06_eV": 2.86, "electron_affinity_hse06_eV": 1.63, "gap_at_face_eV": 1.01, "tensile_surface_stress_averaged_over_directions_N_per_m": 0.6, "outer_atoms_move_out_from_slab_middle_A": {"Li": -0.05}}, "structure": {"cell": {"a": 7.657, "b": 4.626, "c": 8.321}, "sites": [["Li", "4c", 0.1507, 0.25, 0.0721], ["Ca", "4c", 0.0106, 0.25, 0.7023], ["Sb", "4c", 0.2685, 0.25, 0.4002]], "relaxed_in": "r²SCAN", "starting_structure": "a calculated one from the Materials Project", "slab": {"atoms": 36, "thickness_A": 25.0, "surface_cell": {"a": 4.63, "b": 7.66, "gamma": 90.0}}}, "ground_state": {"method": "r²SCAN", "program": "dft", "energy_above_hull_meV_per_atom": 0, "magnetic_order": "none"}, "notes_on_the_results": {"notes": ["The cut breaks 11.3 Li–Sb (2.88 to 2.94 Å) and 5.6 Ca–Sb (3.20 Å) bonds per nm², besides 22.6 Li–Ca (3.23 to 3.64 Å) contacts, for the two new faces together.", "The values leave out spin–orbit coupling, which takes the crystal's gap from 1.01 to 0.87 eV, and can move both band edges.", "Another cut of this face gives 0.76 J/m².", "The remaining notes are on the crystal's structure and ground state.", "Without spin–orbit coupling, a narrow gap in r²SCAN of a compound of Sb, Te, Hg or Tl can be too wide as well as too narrow."]}, "run_times": {"this_property": ["The learned potential PET-OMat, first guess at the structure, which DFT may not use (12 atoms): 12 s on 4 vCPUs (AMD EPYC).", "The learned potential PET-OMat, screening and relaxations of candidate slabs, 3 runs (at most 128 atoms): from 39 s (1 face) to 4.4 min (13 faces) on 16 vCPUs, summing to 6.1 min.", "r²SCAN relaxation in a fixed cell, 8 runs (cell with vacuum): from 12 s (24 atoms, 12 k-points, 4 steps) to 51 s (72 atoms, 4 k-points, 5 steps) on 16 vCPUs (AMD EPYC), summing to 3.2 min.", "r²SCAN single point, 6 runs (cell with vacuum): from 16 s (36 atoms, 15 k-points) to 32 s (72 atoms, 6 k-points) on 16 vCPUs (AMD EPYC), summing to 2.1 min.", "r²SCAN single point, 9 runs: from 8 s (12 atoms, 45 k-points) to 36 s (24 atoms, 15 k-points, cell with vacuum) on 4 vCPUs (AMD EPYC), summing to 2.9 min.", "r²SCAN single point with band energies, 4 runs (cell with vacuum): from 31 s (36 atoms, 15 k-points, bands at 22 k-points) to 95 s (72 atoms, 6 k-points, bands at 14 k-points) on 16 vCPUs (AMD EPYC), summing to 3.7 min.", "r²SCAN single point with band energies, 2 runs (12 atoms, bands at 1 k-point): 8 s (45 k-points) and 9 s (54 k-points) on 4 vCPUs (AMD EPYC).", "HSE06 single point with band energies (12 atoms, 54 k-points, bands at 1 k-point): 15 s on 16 vCPUs (AMD EPYC).", "HSE06 single point, 4 runs (cell with vacuum): from 23 s (24 atoms, 6 k-points) to 52 s (48 atoms, 2 k-points) on 16 vCPUs (AMD EPYC), summing to 2.4 min.", "Together these used 5.0 vCPU-hours.", "These runs were for 4 cuts of its faces together."]}}